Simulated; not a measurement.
{"series": "On fluorinated β-Ga₂O₃(010), with 11.6 F per nm², one Ga atom takes one OCH₃ after another", "what_changes": "their number", "about": "These values are gathered from the members' own records, and the series may have further members that aren't given here. A pair of members is compared in the methods that have both. The methods disagree on it if two put it in opposite orders, each by more than any stated margin, and it's otherwise too close to tell if one is within that margin. Signs are counted likewise. A percentage is null where the mean size is within the margin. Agreement between methods doesn't show that they're right.", "quantities": [{"quantity": "the energy to take up the last ligand from its acid, in eV", "methods_and_checks": ["A model of a step in thermal atomic layer etching. Materials and reagents are varied systematically, so this pair needn't be a known or workable etch. Each value is the energy of its equation's right side less the left, so a large positive one is a very unfavourable step. What isn't in square brackets is a gas. Each gas is the one written molecule, though some would condense or form dimers, as those of Al and Ga do strongly. Plane-wave PAW DFT, with no zero-point terms. Learned potentials proposed the structures, r²SCAN+rVV10 converged them, and any other method is a single point on those. RPBE has no dispersion term, so can put a state that dispersion binds, as it does a large adsorbed molecule, far too high. This sort missed our check against the temperatures at which chlorosilanes and TiCl₄ begin to etch fluoride powders, which tests only an order. Over 17 cases, the energy of an atom's whole removal from one flat face in r²SCAN+rVV10 put 28 of 38 like pairs (74%) in the measured order, where the mark was 75% and chance gives 50%. Those cases rest on seven slabs, and no other ligand or sort of surface was tested. With two or more ligands on the atom, one search alone can miss a far lower form. "], "members": [{"member": "1", "note": "[surface] + CH₃OH → [Ga with 1 OCH₃] + HF. The whole face can rebuild to a lower form.", "r²SCAN+rVV10": -0.17, "HSE06-D3(BJ)": -0.22, "rev-vdW-DF2": -0.23, "RPBE": 0.04, "ωB97M-V": -0.21}, {"member": "2", "note": "[Ga with 1 OCH₃] + CH₃OH → [Ga with 2 OCH₃] + HF. The whole face can rebuild to a lower form.", "r²SCAN+rVV10": -0.07, "HSE06-D3(BJ)": -0.11, "rev-vdW-DF2": -0.11, "RPBE": 0.25, "ωB97M-V": -0.12}, {"member": "3", "note": "[Ga with 2 OCH₃] + CH₃OH → [Ga with 3 OCH₃] + HF. The whole face can rebuild to a lower form.", "r²SCAN+rVV10": 0.12, "HSE06-D3(BJ)": 0.1, "rev-vdW-DF2": 0.1, "RPBE": 0.65, "ωB97M-V": 0.05}], "agreement": {"margin": 0.03, "all methods but RPBE": {"on_each_member's_sign": {"agree": 3, "disagree": 0}, "on_each_pair's_order": {"agree": 3, "disagree": 0}}, "all methods": {"on_each_member's_sign": {"agree": 1, "disagree": 2}, "on_each_pair's_order": {"agree": 3, "disagree": 0}}, "HSE06-D3(BJ) against r²SCAN+rVV10": {"on_each_member's_sign": {"agree": 3, "disagree": 0}, "on_each_pair's_order": {"agree": 3, "disagree": 0}, "mean_difference": -0.0367, "mean_absolute_difference_as_percent_of_the_mean_size": 30.6, "mean_absolute_difference_in_changes_between_members_as_percent_of_their_mean_size": 10.3}, "rev-vdW-DF2 against r²SCAN+rVV10": {"on_each_member's_sign": {"agree": 3, "disagree": 0}, "on_each_pair's_order": {"agree": 3, "disagree": 0}, "mean_difference": -0.04, "mean_absolute_difference_as_percent_of_the_mean_size": 33.3, "mean_absolute_difference_in_changes_between_members_as_percent_of_their_mean_size": 13.8}, "ωB97M-V against r²SCAN+rVV10": {"on_each_member's_sign": {"agree": 3, "disagree": 0}, "on_each_pair's_order": {"agree": 3, "disagree": 0}, "mean_difference": -0.0533, "mean_absolute_difference_as_percent_of_the_mean_size": 44.4, "mean_absolute_difference_in_changes_between_members_as_percent_of_their_mean_size": 10.3}, "RPBE against r²SCAN+rVV10": {"on_each_member's_sign": {"agree": 1, "disagree": 2}, "on_each_pair's_order": {"agree": 3, "disagree": 0}, "mean_difference": 0.353, "mean_absolute_difference_as_percent_of_the_mean_size": 294.4, "mean_absolute_difference_in_changes_between_members_as_percent_of_their_mean_size": 110.3}}}, {"quantity": "the energy for the atom to leave with its ligands, in eV", "methods_and_checks": ["A model of a step in thermal atomic layer etching. Materials and reagents are varied systematically, so this pair needn't be a known or workable etch. Each value is the energy of its equation's right side less the left, so a large positive one is a very unfavourable step. What isn't in square brackets is a gas. Each gas is the one written molecule, though some would condense or form dimers, as those of Al and Ga do strongly. Plane-wave PAW DFT, with no zero-point terms. Learned potentials proposed the structures, r²SCAN+rVV10 converged them, and any other method is a single point on those. RPBE has no dispersion term, so can put a state that dispersion binds, as it does a large adsorbed molecule, far too high. This sort missed our check against the temperatures at which chlorosilanes and TiCl₄ begin to etch fluoride powders, which tests only an order. Over 17 cases, the energy of an atom's whole removal from one flat face in r²SCAN+rVV10 put 28 of 38 like pairs (74%) in the measured order, where the mark was 75% and chance gives 50%. Those cases rest on seven slabs, and no other ligand or sort of surface was tested. With two or more ligands on the atom, one search alone can miss a far lower form. "], "members": [{"member": "1", "note": "[Ga with 1 OCH₃] → [vacancy] + GaF₂(OCH₃). In r²SCAN+rVV10 the vacancy can heal by 1.2 eV. The whole face can rebuild to a lower form.", "r²SCAN+rVV10": 5.35, "HSE06-D3(BJ)": 4.77, "rev-vdW-DF2": 4.39, "RPBE": 2.42, "ωB97M-V": 5.32}, {"member": "2", "note": "[Ga with 2 OCH₃] → [vacancy] + GaF(OCH₃)₂. In r²SCAN+rVV10 the vacancy can heal by 1.2 eV. The whole face can rebuild to a lower form.", "r²SCAN+rVV10": 5.69, "HSE06-D3(BJ)": 5.13, "rev-vdW-DF2": 4.74, "RPBE": 2.49, "ωB97M-V": 5.7}, {"member": "3", "note": "[Ga with 3 OCH₃] → [vacancy] + Ga(OCH₃)₃. In r²SCAN+rVV10 the vacancy can heal by 1.2 eV. The whole face can rebuild to a lower form.", "r²SCAN+rVV10": 5.91, "HSE06-D3(BJ)": 5.35, "rev-vdW-DF2": 4.96, "RPBE": 2.24, "ωB97M-V": 5.97}], "agreement": {"margin": 0.03, "all methods but RPBE": {"on_each_member's_sign": {"agree": 3, "disagree": 0}, "on_each_pair's_order": {"agree": 3, "disagree": 0}}, "all methods": {"on_each_member's_sign": {"agree": 3, "disagree": 0}, "on_each_pair's_order": {"agree": 1, "disagree": 2}}, "HSE06-D3(BJ) against r²SCAN+rVV10": {"on_each_member's_sign": {"agree": 3, "disagree": 0}, "on_each_pair's_order": {"agree": 3, "disagree": 0}, "mean_difference": -0.567, "mean_absolute_difference_as_percent_of_the_mean_size": 10.0, "mean_absolute_difference_in_changes_between_members_as_percent_of_their_mean_size": 3.6}, "rev-vdW-DF2 against r²SCAN+rVV10": {"on_each_member's_sign": {"agree": 3, "disagree": 0}, "on_each_pair's_order": {"agree": 3, "disagree": 0}, "mean_difference": -0.953, "mean_absolute_difference_as_percent_of_the_mean_size": 16.9, "mean_absolute_difference_in_changes_between_members_as_percent_of_their_mean_size": 1.8}, "ωB97M-V against r²SCAN+rVV10": {"on_each_member's_sign": {"agree": 3, "disagree": 0}, "on_each_pair's_order": {"agree": 3, "disagree": 0}, "mean_difference": 0.0133, "mean_absolute_difference_as_percent_of_the_mean_size": 0.6, "mean_absolute_difference_in_changes_between_members_as_percent_of_their_mean_size": 16.1}, "RPBE against r²SCAN+rVV10": {"on_each_member's_sign": {"agree": 3, "disagree": 0}, "on_each_pair's_order": {"agree": 1, "disagree": 2}, "mean_difference": -3.27, "mean_absolute_difference_as_percent_of_the_mean_size": 57.8, "mean_absolute_difference_in_changes_between_members_as_percent_of_their_mean_size": 132.1}}}, {"quantity": "the energy of the whole removal from this site, in eV", "methods_and_checks": ["A model of a step in thermal atomic layer etching. Materials and reagents are varied systematically, so this pair needn't be a known or workable etch. Each value is the energy of its equation's right side less the left, so a large positive one is a very unfavourable step. What isn't in square brackets is a gas. Each gas is the one written molecule, though some would condense or form dimers, as those of Al and Ga do strongly. Plane-wave PAW DFT, with no zero-point terms. Learned potentials proposed the structures, r²SCAN+rVV10 converged them, and any other method is a single point on those. RPBE has no dispersion term, so can put a state that dispersion binds, as it does a large adsorbed molecule, far too high. This sort missed our check against the temperatures at which chlorosilanes and TiCl₄ begin to etch fluoride powders, which tests only an order. Over 17 cases, the energy of an atom's whole removal from one flat face in r²SCAN+rVV10 put 28 of 38 like pairs (74%) in the measured order, where the mark was 75% and chance gives 50%. Those cases rest on seven slabs, and no other ligand or sort of surface was tested. With two or more ligands on the atom, one search alone can miss a far lower form. "], "members": [{"member": "1", "note": "[surface] + CH₃OH → [vacancy] + GaF₂(OCH₃) + HF. In r²SCAN+rVV10 the vacancy can heal by 1.2 eV. The whole face can rebuild to a lower form.", "r²SCAN+rVV10": 5.18, "HSE06-D3(BJ)": 4.55, "rev-vdW-DF2": 4.16, "RPBE": 2.46, "ωB97M-V": 5.11}, {"member": "2", "note": "[surface] + 2 CH₃OH → [vacancy] + GaF(OCH₃)₂ + 2 HF. In r²SCAN+rVV10 the vacancy can heal by 1.2 eV. The whole face can rebuild to a lower form.", "r²SCAN+rVV10": 5.44, "HSE06-D3(BJ)": 4.81, "rev-vdW-DF2": 4.4, "RPBE": 2.78, "ωB97M-V": 5.37}, {"member": "3", "note": "[surface] + 3 CH₃OH → [vacancy] + Ga(OCH₃)₃ + 3 HF. In r²SCAN+rVV10 the vacancy can heal by 1.2 eV. The whole face can rebuild to a lower form.", "r²SCAN+rVV10": 5.78, "HSE06-D3(BJ)": 5.13, "rev-vdW-DF2": 4.71, "RPBE": 3.19, "ωB97M-V": 5.7}], "agreement": {"margin": 0.03, "all methods but RPBE": {"on_each_member's_sign": {"agree": 3, "disagree": 0}, "on_each_pair's_order": {"agree": 3, "disagree": 0}}, "all methods": {"on_each_member's_sign": {"agree": 3, "disagree": 0}, "on_each_pair's_order": {"agree": 3, "disagree": 0}}, "HSE06-D3(BJ) against r²SCAN+rVV10": {"on_each_member's_sign": {"agree": 3, "disagree": 0}, "on_each_pair's_order": {"agree": 3, "disagree": 0}, "mean_difference": -0.637, "mean_absolute_difference_as_percent_of_the_mean_size": 11.6, "mean_absolute_difference_in_changes_between_members_as_percent_of_their_mean_size": 3.3}, "rev-vdW-DF2 against r²SCAN+rVV10": {"on_each_member's_sign": {"agree": 3, "disagree": 0}, "on_each_pair's_order": {"agree": 3, "disagree": 0}, "mean_difference": -1.04, "mean_absolute_difference_as_percent_of_the_mean_size": 19.1, "mean_absolute_difference_in_changes_between_members_as_percent_of_their_mean_size": 8.3}, "ωB97M-V against r²SCAN+rVV10": {"on_each_member's_sign": {"agree": 3, "disagree": 0}, "on_each_pair's_order": {"agree": 3, "disagree": 0}, "mean_difference": -0.0733, "mean_absolute_difference_as_percent_of_the_mean_size": 1.3, "mean_absolute_difference_in_changes_between_members_as_percent_of_their_mean_size": 1.7}, "RPBE against r²SCAN+rVV10": {"on_each_member's_sign": {"agree": 3, "disagree": 0}, "on_each_pair's_order": {"agree": 3, "disagree": 0}, "mean_difference": -2.66, "mean_absolute_difference_as_percent_of_the_mean_size": 48.6, "mean_absolute_difference_in_changes_between_members_as_percent_of_their_mean_size": 21.7}}}, {"quantity": "the energy to take up the last ligand from another reagent, in eV", "methods_and_checks": ["A model of a step in thermal atomic layer etching. Materials and reagents are varied systematically, so this pair needn't be a known or workable etch. Each value is the energy of its equation's right side less the left, so a large positive one is a very unfavourable step. What isn't in square brackets is a gas. Each gas is the one written molecule, though some would condense or form dimers, as those of Al and Ga do strongly. Plane-wave PAW DFT, with no zero-point terms. Learned potentials proposed the structures, r²SCAN+rVV10 converged them, and any other method is a single point on those. RPBE has no dispersion term, so can put a state that dispersion binds, as it does a large adsorbed molecule, far too high. This sort missed our check against the temperatures at which chlorosilanes and TiCl₄ begin to etch fluoride powders, which tests only an order. Over 17 cases, the energy of an atom's whole removal from one flat face in r²SCAN+rVV10 put 28 of 38 like pairs (74%) in the measured order, where the mark was 75% and chance gives 50%. Those cases rest on seven slabs, and no other ligand or sort of surface was tested. With two or more ligands on the atom, one search alone can miss a far lower form. "], "members": [{"member": "1", "note": "[surface] + Si(CH₃)₃(OCH₃) → [Ga with 1 OCH₃] + SiF(CH₃)₃. The whole face can rebuild to a lower form.", "r²SCAN+rVV10": -0.72, "HSE06-D3(BJ)": -0.72, "rev-vdW-DF2": -0.73, "RPBE": -0.57, "ωB97M-V": -0.73}, {"member": "2", "note": "[Ga with 1 OCH₃] + Si(CH₃)₃(OCH₃) → [Ga with 2 OCH₃] + SiF(CH₃)₃. The whole face can rebuild to a lower form.", "r²SCAN+rVV10": -0.62, "HSE06-D3(BJ)": -0.61, "rev-vdW-DF2": -0.61, "RPBE": -0.36, "ωB97M-V": -0.63}, {"member": "3", "note": "[Ga with 2 OCH₃] + Si(CH₃)₃(OCH₃) → [Ga with 3 OCH₃] + SiF(CH₃)₃. The whole face can rebuild to a lower form.", "r²SCAN+rVV10": -0.43, "HSE06-D3(BJ)": -0.41, "rev-vdW-DF2": -0.4, "RPBE": 0.04, "ωB97M-V": -0.46}], "agreement": {"margin": 0.03, "all methods but RPBE": {"on_each_member's_sign": {"agree": 3, "disagree": 0}, "on_each_pair's_order": {"agree": 3, "disagree": 0}}, "all methods": {"on_each_member's_sign": {"agree": 2, "disagree": 1}, "on_each_pair's_order": {"agree": 3, "disagree": 0}}, "HSE06-D3(BJ) against r²SCAN+rVV10": {"on_each_member's_sign": {"agree": 3, "disagree": 0}, "on_each_pair's_order": {"agree": 3, "disagree": 0}, "mean_difference": 0.01, "mean_absolute_difference_as_percent_of_the_mean_size": 1.7, "mean_absolute_difference_in_changes_between_members_as_percent_of_their_mean_size": 6.9}, "rev-vdW-DF2 against r²SCAN+rVV10": {"on_each_member's_sign": {"agree": 3, "disagree": 0}, "on_each_pair's_order": {"agree": 3, "disagree": 0}, "mean_difference": 0.01, "mean_absolute_difference_as_percent_of_the_mean_size": 2.8, "mean_absolute_difference_in_changes_between_members_as_percent_of_their_mean_size": 13.8}, "ωB97M-V against r²SCAN+rVV10": {"on_each_member's_sign": {"agree": 3, "disagree": 0}, "on_each_pair's_order": {"agree": 3, "disagree": 0}, "mean_difference": -0.0167, "mean_absolute_difference_as_percent_of_the_mean_size": 2.8, "mean_absolute_difference_in_changes_between_members_as_percent_of_their_mean_size": 6.9}, "RPBE against r²SCAN+rVV10": {"on_each_member's_sign": {"agree": 2, "disagree": 1}, "on_each_pair's_order": {"agree": 3, "disagree": 0}, "mean_difference": 0.293, "mean_absolute_difference_as_percent_of_the_mean_size": 49.7, "mean_absolute_difference_in_changes_between_members_as_percent_of_their_mean_size": 110.3}}}, {"quantity": "the energy of the whole removal from this site by that reagent, in eV", "methods_and_checks": ["A model of a step in thermal atomic layer etching. Materials and reagents are varied systematically, so this pair needn't be a known or workable etch. Each value is the energy of its equation's right side less the left, so a large positive one is a very unfavourable step. What isn't in square brackets is a gas. Each gas is the one written molecule, though some would condense or form dimers, as those of Al and Ga do strongly. Plane-wave PAW DFT, with no zero-point terms. Learned potentials proposed the structures, r²SCAN+rVV10 converged them, and any other method is a single point on those. RPBE has no dispersion term, so can put a state that dispersion binds, as it does a large adsorbed molecule, far too high. This sort missed our check against the temperatures at which chlorosilanes and TiCl₄ begin to etch fluoride powders, which tests only an order. Over 17 cases, the energy of an atom's whole removal from one flat face in r²SCAN+rVV10 put 28 of 38 like pairs (74%) in the measured order, where the mark was 75% and chance gives 50%. Those cases rest on seven slabs, and no other ligand or sort of surface was tested. With two or more ligands on the atom, one search alone can miss a far lower form. "], "members": [{"member": "1", "note": "[surface] + Si(CH₃)₃(OCH₃) → [vacancy] + GaF₂(OCH₃) + SiF(CH₃)₃. In r²SCAN+rVV10 the vacancy can heal by 1.2 eV. The whole face can rebuild to a lower form.", "r²SCAN+rVV10": 4.63, "HSE06-D3(BJ)": 4.04, "rev-vdW-DF2": 3.65, "RPBE": 1.85, "ωB97M-V": 4.59}, {"member": "2", "note": "[surface] + 2 Si(CH₃)₃(OCH₃) → [vacancy] + GaF(OCH₃)₂ + 2 SiF(CH₃)₃. In r²SCAN+rVV10 the vacancy can heal by 1.2 eV. The whole face can rebuild to a lower form.", "r²SCAN+rVV10": 4.35, "HSE06-D3(BJ)": 3.79, "rev-vdW-DF2": 3.39, "RPBE": 1.55, "ωB97M-V": 4.34}, {"member": "3", "note": "[surface] + 3 Si(CH₃)₃(OCH₃) → [vacancy] + Ga(OCH₃)₃ + 3 SiF(CH₃)₃. In r²SCAN+rVV10 the vacancy can heal by 1.2 eV. The whole face can rebuild to a lower form.", "r²SCAN+rVV10": 4.14, "HSE06-D3(BJ)": 3.6, "rev-vdW-DF2": 3.21, "RPBE": 1.34, "ωB97M-V": 4.15}], "agreement": {"margin": 0.03, "all methods but RPBE": {"on_each_member's_sign": {"agree": 3, "disagree": 0}, "on_each_pair's_order": {"agree": 3, "disagree": 0}}, "all methods": {"on_each_member's_sign": {"agree": 3, "disagree": 0}, "on_each_pair's_order": {"agree": 3, "disagree": 0}}, "HSE06-D3(BJ) against r²SCAN+rVV10": {"on_each_member's_sign": {"agree": 3, "disagree": 0}, "on_each_pair's_order": {"agree": 3, "disagree": 0}, "mean_difference": -0.563, "mean_absolute_difference_as_percent_of_the_mean_size": 12.9, "mean_absolute_difference_in_changes_between_members_as_percent_of_their_mean_size": 10.2}, "rev-vdW-DF2 against r²SCAN+rVV10": {"on_each_member's_sign": {"agree": 3, "disagree": 0}, "on_each_pair's_order": {"agree": 3, "disagree": 0}, "mean_difference": -0.957, "mean_absolute_difference_as_percent_of_the_mean_size": 21.9, "mean_absolute_difference_in_changes_between_members_as_percent_of_their_mean_size": 10.2}, "ωB97M-V against r²SCAN+rVV10": {"on_each_member's_sign": {"agree": 3, "disagree": 0}, "on_each_pair's_order": {"agree": 3, "disagree": 0}, "mean_difference": -0.0133, "mean_absolute_difference_as_percent_of_the_mean_size": 0.5, "mean_absolute_difference_in_changes_between_members_as_percent_of_their_mean_size": 10.2}, "RPBE against r²SCAN+rVV10": {"on_each_member's_sign": {"agree": 3, "disagree": 0}, "on_each_pair's_order": {"agree": 3, "disagree": 0}, "mean_difference": -2.79, "mean_absolute_difference_as_percent_of_the_mean_size": 63.9, "mean_absolute_difference_in_changes_between_members_as_percent_of_their_mean_size": 4.1}}}]}